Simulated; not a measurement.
{"formula": "Sm3Au3Bi4", "space_group": "I-43d", "property": "band gap", "method": {"name": "HSE06, without phonons or spin–orbit coupling", "program": "our DFT code", "known_error": "We have no test on a narrow gap among heavy atoms with 4f electrons in the core, and in our tests on 56 compounds of Tl, Pb or Bi, HSE06 without spin–orbit coupling missed the measured gap by 0.5 eV on average, and was usually too wide."}, "notes": ["Spin–orbit coupling, which is left out, may narrow or close this gap.", "In our tests on 266 insulators with bismuth, it took 0.45 eV off the gap in the median, and up to 1.7.", "HSE06's band edges were sought on its k-mesh, at points where the ground state's bands lie at or near their edges, and where its own levels pointed to a narrower gap. So a place that symmetry doesn't fix is usually taken from those bands, and is only rough.", "Real 4f levels can lie within the gap, and absorb light below it.", "The gap with spin–orbit coupling isn't calculated, since our PAW files with 4f electrons in the core are only scalar-relativistic.", "Coordinates of k are in the reciprocal axes of the conventional cell.", "The remaining notes are on the crystal's structure and ground state.", "Sm is calculated as trivalent, with its 4f electrons held in the core, so their moment and levels are left out. Its PAW file is pslibrary's, regenerated with an added f projector that was set by agreement with VASP.", "Sm's empty 4f level may really lie below the conduction band, and narrow the gap."], "caution": "The crystal's structure or ground state is in some doubt; see the notes after the results.", "values": {"band_gap_eV": 0.77, "gap_type": "indirect", "valence_top_at": "near k = (0.33, 0.33, 0)", "conduction_bottom_at": "near k = (0.58, 0, 0)", "least_direct_gap_eV": 0.85, "least_direct_gap_at": "near k = (0.58, 0, 0)", "band_gap_with_spin_orbit_eV": null}, "structure": {"cell": {"a": 10.136}, "sites": [["Sm", "12a", 0.375, 0, 0.25], ["Au", "12b", 0.875, 0, 0.25], ["Bi", "16c", 0.0896, 0.0896, 0.0896]], "relaxed_in": "r²SCAN+rVV10", "starting_structure": "a calculated one from the Materials Project"}, "ground_state": {"method": "r²SCAN+rVV10", "program": "our DFT code", "energy_above_hull_meV_per_atom": 0, "band_gap_eV": 0.6, "magnetic_order_without_4f_moments": "none"}, "notes_on_the_results": {"notes": ["At their nearest, the two edges' k-points lie 0.26 Å⁻¹ apart.", "The remaining notes are on the crystal's structure and ground state.", "A further run in VASP shows that spin–orbit coupling may open, close or invert a gap in the ground state."]}, "run_times": {"this_property": ["Our DFT code, HSE06 single point with band energies (20 atoms, 3×3×3 k-mesh, bands at 3 k-points): 5.5 min on 16 vCPUs (Intel Xeon)."]}}